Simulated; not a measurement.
{"material": "amorphous SiO₂/largely crystalline HfO₂ with an oxide layer of 50% Mo and 50% Ti", "family": "dipole layers between amorphous silica and largely crystalline hafnia", "design": {"dopant": "Mo", "codopant": "Ti", "share": 50}, "added_cations_1e14_per_cm2": {"Mo": 3.63, "Ti": 3.63}, "method": "Learned potentials made this structure. NEP89 quenched the two films, and PET-MAD relaxed them, and then, with every mass set to 25 u, melted the middle of the stack at 5000 K, held it at 3200 K for 4.5 ps, cooled it to 1400 K in 9 ps and then to 100 K, and relaxed it. r²SCAN at 500 eV (PAW, Γ point, dipole correction) then relaxed it for up to 12 steps, towards 0.12 eV/Å. Atoms tagged 0 stayed where the potentials put them, and those tagged 2 moved as one body. The undoped stacks' and crystalline oxides' values were calculated beforehand in the DFT code, with the same PAW files. A threshold shift is the vacuum step of a blank, which is the same stack with a layer of HfO₂, less this stack's.", "check_against_measurements": "This method missed its check: for six elements, differences between mean shifts were 0.32 V off, where 0.25 was allowed and predicting no change gives 0.44. That supports a large change's direction, and not its size. The other quantities are unchecked. No measured shift was compared for Mo. Measured with Ti alone, in other stacks: about +0.25 V for 1 nm of its oxide (Maeng et al., Applied Physics Letters 96, 082905, 2010).", "limits": "There is no silicon channel, gate metal or fixed charge, and the layer was put at the interface by hand. The potentials have no explicit long-range electrostatics. PET-MAD's energies favour large dipoles more than r²SCAN's do, so it probably exaggerates differences between layers. The slab's free faces can set its gap. The melt's height is fixed by an assumed volume for each oxide, which the added thickness mostly repeats.", "note": "This is one small glass. Its step scatters from glass to glass by 0.6 to 1.2 V, depending on the layer, so only the mean of many is a prediction. A state's shares are as the DFT code divides it among the atoms, and another division would give other shares.", "zero_of_the_shifts": "The blank only adds HfO₂ to HfO₂, which should shift nothing, yet its vacuum step lies 0.26 ± 0.05 V from that of the stack with no layer, for an unknown cause. So the zero of these shifts is unsure by about that much, and those from the blank were mostly more negative than the measured ones.", "threshold_shift_of_all_cells_V": {"mean": -0.268, "standard_error": 0.067, "cells": 127, "mean_from_the_stack_with_no_layer": -0.002}, "r2SCAN": {"vacuum_step_hafnia_less_silica_eV": -0.818, "slab_gap_eV": 2.087, "highest_filled_state_shares": {"Si": 0.0, "O": 0.95, "Hf": 0.05, "Ti": 0.0, "Mo": 0.0}, "lowest_empty_state_shares": {"Si": 0.01, "O": 0.39, "Hf": 0.0, "Ti": 0.03, "Mo": 0.56}, "threshold_shift_V": -0.662, "largest_force_left_eV_per_angstrom": 0.115, "dopants": {"Mo": {"effective_coordination_number": 3.84, "oxygen_bond_angstrom": 1.781, "share_of_its_oxygens_on_Si": 0.19, "share_of_its_oxygens_on_Hf": 0.25}, "Ti": {"effective_coordination_number": 4.33, "oxygen_bond_angstrom": 1.866, "share_of_its_oxygens_on_Si": 0.12, "share_of_its_oxygens_on_Hf": 0.65}}, "Si_O_Si_bridges": 45, "oxygens_on_one_Si": 6, "O_O_bonds": 0}, "structure_from_the_learned_potentials": {"cell_angstrom": [10.5, 10.5, 30.0], "elements": "Si O Si O O O O O O Si O O Si O O O Si O O O Si O O O Si O O O O O Si O Si Si Si Si Si Si O O O O O Si Si O O O Si O O Si O Si Si O O Si O Si O O O O Si O O O O O Si O O Hf O O O O O O O O Hf Hf O Hf O O Hf O O O O O O O O O Hf Hf Hf Hf Hf Hf Hf O Hf O O O O O Hf Hf Hf Hf O O O Hf O O O Hf O O O Hf O O O O O Hf Hf O O O O Hf O Hf O O O O O O Ti O Ti O Mo O O Mo O O O Mo O O Ti O O O O Ti O O Mo O", "tags": "0010100110000100011111110000010100001110001101101101011001100100011011102112212211121121212121122212121112211112112122112222112222121221121212211111111111111111111111111111", "positions_angstrom": [[4.132, 8.754, 5.995], [2.688, 8.373, 5.293], [9.308, 9.525, 12.32], [7.721, 10.191, 6.356], [10.253, 5.772, 16.315], [3.812, 10.216, 6.603], [1.936, 1.716, 6.113], [3.989, 2.905, 10.228], [4.206, 9.438, 13.044], [5.612, 3.394, 6.707], [0.353, 2.418, 8.203], [10.269, 0.332, 6.709], [8.254, 7.881, 8.53], [9.376, 2.841, 10.384], [8.756, 3.938, 7.965], [3.432, 5.638, 8.413], [9.342, 2.672, 8.796], [1.705, 1.964, 10.683], [2.13, 8.667, 11.783], [5.495, 5.097, 10.277], [4.701, 6.306, 11.034], [5.478, 3.429, 12.96], [5.818, 5.982, 14.431], [1.274, 6.775, 10.08], [0.407, 1.832, 6.665], [3.043, 1.366, 8.382], [9.001, 9.326, 8.513], [4.945, 4.82, 6.283], [0.233, 7.231, 5.614], [10.134, 8.374, 11.502], [9.237, 6.753, 6.053], [3.729, 7.254, 10.124], [8.638, 3.799, 6.338], [2.546, 6.866, 9.038], [3.883, 5.871, 6.858], [1.753, 7.31, 6.14], [1.018, 7.532, 11.507], [1.7, 2.071, 12.308], [3.592, 0.216, 10.738], [9.83, 2.774, 5.837], [2.514, 5.866, 5.963], [5.71, 3.415, 8.311], [6.204, 0.88, 12.953], [9.358, 2.075, 11.818], [7.04, 8.724, 6.137], [2.782, 3.156, 12.842], [9.311, 0.464, 11.557], [8.46, 1.379, 8.318], [5.438, 3.527, 9.88], [7.785, 8.898, 12.252], [4.424, 7.41, 6.883], [7.377, 7.475, 11.544], [5.634, 8.903, 5.333], [4.047, 4.144, 13.121], [6.526, 2.337, 12.348], [9.16, 6.843, 7.676], [8.917, 5.226, 5.625], [3.105, 1.578, 9.963], [7.933, 7.368, 10.018], [3.354, 1.25, 6.814], [6.888, 8.104, 7.658], [9.677, 1.057, 16.317], [7.098, 3.296, 6.041], [4.581, 2.198, 6.302], [8.854, 0.055, 7.468], [6.445, 2.575, 10.726], [5.767, 7.394, 11.554], [1.863, 7.658, 7.76], [7.844, 6.237, 12.489], [3.919, 5.512, 12.254], [3.025, 9.966, 12.093], [8.114, 7.74, 5.39], [9.149, 1.583, 24.653], [3.654, 10.424, 16.938], [8.254, 6.409, 18.841], [6.34, 1.58, 24.703], [9.15, 5.085, 24.65], [8.112, 8.574, 20.974], [1.41, 3.331, 22.891], [3.905, 8.581, 24.654], [2.748, 8.677, 21.062], [7.975, 5.1, 21.03], [1.408, 8.616, 19.493], [10.444, 10.33, 24.28], [5.035, 0.51, 18.416], [4.089, 3.312, 20.54], [3.9, 1.588, 24.649], [2.465, 3.293, 19.244], [7.777, 1.582, 23.18], [1.112, 4.4, 14.759], [3.941, 6.83, 22.694], [8.066, 4.412, 14.663], [9.156, 8.583, 24.653], [7.909, 3.364, 19.072], [0.183, 2.449, 12.693], [3.897, 5.085, 24.654], [6.339, 5.081, 24.704], [3.935, 3.338, 22.694], [6.731, 5.027, 19.257], [5.194, 6.832, 24.28], [0.001, 9.925, 15.681], [2.528, 5.083, 23.178], [9.284, 3.212, 20.581], [9.308, 6.848, 20.573], [4.166, 7.02, 20.63], [6.66, 3.332, 22.89], [10.447, 6.832, 24.275], [0.088, 1.582, 20.993], [7.701, 6.728, 16.185], [9.887, 9.752, 13.803], [8.131, 0.646, 18.885], [9.186, 3.33, 22.696], [1.642, 5.207, 19.322], [1.341, 1.496, 19.503], [7.777, 5.082, 23.179], [4.251, 10.396, 20.475], [9.189, 10.33, 22.696], [1.09, 5.082, 24.701], [0.008, 4.955, 20.46], [9.164, 10.331, 20.585], [1.09, 1.581, 24.707], [6.346, 8.583, 24.705], [6.663, 10.331, 22.888], [5.189, 3.332, 24.278], [5.207, 8.643, 20.339], [5.339, 1.627, 20.647], [6.665, 6.833, 22.893], [5.197, 10.33, 24.278], [1.413, 10.332, 22.891], [3.94, 10.328, 22.697], [5.261, 5.283, 20.59], [9.19, 6.833, 22.693], [10.31, 2.65, 18.684], [2.532, 8.583, 23.18], [2.526, 1.582, 23.18], [2.815, 1.536, 21.02], [0.193, 10.274, 19.128], [1.416, 6.834, 22.886], [0.955, 6.387, 12.693], [10.44, 3.33, 24.28], [2.758, 6.942, 19.175], [7.781, 8.582, 23.181], [1.096, 8.58, 24.703], [5.748, 6.333, 17.889], [2.121, 0.599, 12.876], [6.287, 8.67, 15.102], [9.382, 7.058, 14.271], [4.36, 8.568, 16.974], [5.55, 10.059, 14.069], [8.083, 1.569, 21.147], [8.793, 1.846, 17.677], [8.093, 2.597, 12.665], [6.058, 7.844, 16.856], [0.24, 6.948, 18.834], [3.866, 4.4, 14.769], [2.467, 3.931, 15.844], [2.71, 10.325, 18.992], [7.054, 2.069, 17.128], [2.304, 4.973, 17.229], [7.517, 5.975, 14.371], [4.689, 0.441, 15.345], [1.841, 10.052, 16.305], [6.309, 1.778, 18.776], [6.98, 8.809, 17.85], [9.71, 8.575, 16.844], [2.557, 2.281, 16.366], [2.762, 5.107, 21.019], [9.321, 6.912, 17.328], [5.346, 3.436, 18.864], [0.086, 8.467, 20.915], [0.438, 6.315, 14.536], [1.428, 7.568, 15.09]]}, "structure_after_r2SCAN": {"cell_angstrom": [10.5, 10.5, 30.0], "elements": "Si O Si O O O O O O Si O O Si O O O Si O O O Si O O O Si O O O O O Si O Si Si Si Si Si Si O O O O O Si Si O O O Si O O Si O Si Si O O Si O Si O O O O Si O O O O O Si O O Hf O O O O O O O O Hf Hf O Hf O O Hf O O O O O O O O O Hf Hf Hf Hf Hf Hf Hf O Hf O O O O O Hf Hf Hf Hf O O O Hf O O O Hf O O O Hf O O O O O Hf Hf O O O O Hf O Hf O O O O O O Ti O Ti O Mo O O Mo O O O Mo O O Ti O O O O Ti O O Mo O", "tags": "0010100110000100011111110000010100001110001101101101011001100100011011102112212211121121212121122212121112211112112122112222112222121221121212211111111111111111111111111111", "positions_angstrom": [[4.132, 8.754, 5.995], [2.688, 8.373, 5.293], [9.331, 9.756, 12.229], [7.721, 10.191, 6.356], [10.367, 6.455, 16.366], [3.812, 10.216, 6.603], [1.936, 1.716, 6.113], [4.079, 2.988, 10.234], [4.227, 9.704, 13.096], [5.612, 3.394, 6.707], [0.353, 2.418, 8.203], [10.269, 0.332, 6.709], [8.254, 7.881, 8.53], [9.427, 3.003, 10.355], [8.756, 3.938, 7.965], [3.432, 5.638, 8.413], [9.342, 2.672, 8.796], [1.776, 2.149, 10.657], [2.246, 8.785, 11.764], [5.516, 5.268, 10.178], [4.736, 6.482, 10.941], [5.556, 3.721, 12.915], [5.803, 6.555, 14.459], [1.322, 6.85, 10.133], [0.407, 1.832, 6.665], [3.043, 1.366, 8.382], [9.001, 9.326, 8.513], [4.945, 4.82, 6.283], [0.233, 7.231, 5.614], [10.242, 8.628, 11.469], [9.237, 6.753, 6.053], [3.766, 7.388, 10.004], [8.638, 3.799, 6.338], [2.546, 6.866, 9.038], [3.883, 5.871, 6.858], [1.753, 7.31, 6.14], [1.075, 7.705, 11.511], [1.763, 2.258, 12.276], [3.628, 0.347, 10.74], [9.83, 2.774, 5.837], [2.514, 5.866, 5.963], [5.71, 3.415, 8.311], [6.25, 1.172, 12.78], [9.417, 2.277, 11.802], [7.04, 8.724, 6.137], [2.842, 3.334, 12.846], [9.32, 0.69, 11.453], [8.46, 1.379, 8.318], [5.483, 3.685, 9.853], [7.839, 9.09, 12.11], [4.424, 7.41, 6.883], [7.398, 7.641, 11.513], [5.634, 8.903, 5.333], [4.087, 4.363, 13.056], [6.628, 2.655, 12.305], [9.16, 6.843, 7.676], [8.917, 5.226, 5.625], [3.158, 1.69, 9.943], [7.984, 7.375, 10.022], [3.354, 1.25, 6.814], [6.888, 8.104, 7.658], [9.627, 1.857, 16.056], [7.098, 3.296, 6.041], [4.581, 2.198, 6.302], [8.854, 0.055, 7.468], [6.59, 2.872, 10.695], [5.787, 7.578, 11.463], [1.863, 7.658, 7.76], [7.829, 6.462, 12.54], [3.934, 5.699, 12.151], [3.052, 10.128, 12.095], [8.114, 7.74, 5.39], [9.097, 2.561, 24.412], [3.58, 11.337, 16.757], [8.21, 7.352, 18.664], [6.288, 2.559, 24.462], [9.098, 6.063, 24.409], [8.067, 9.548, 20.736], [1.358, 4.31, 22.65], [3.853, 9.56, 24.413], [2.696, 9.631, 20.822], [7.926, 6.051, 20.803], [1.365, 9.584, 19.249], [10.392, 11.308, 24.038], [5.021, 1.412, 18.188], [4.047, 4.257, 20.314], [3.848, 2.566, 24.408], [2.395, 4.274, 19.063], [7.725, 2.56, 22.939], [1.171, 4.894, 14.839], [3.889, 7.809, 22.453], [7.964, 4.882, 14.878], [9.103, 9.562, 24.412], [7.875, 4.305, 18.815], [0.249, 2.63, 12.677], [3.845, 6.063, 24.413], [6.287, 6.059, 24.463], [3.882, 4.317, 22.453], [6.688, 5.932, 19.074], [5.142, 7.81, 24.038], [-0.037, 10.686, 15.502], [2.476, 6.061, 22.937], [9.248, 4.167, 20.328], [9.269, 7.835, 20.366], [4.103, 7.969, 20.39], [6.608, 4.31, 22.649], [10.394, 7.81, 24.034], [0.052, 2.563, 20.717], [7.722, 7.423, 16.099], [9.83, 10.123, 13.71], [8.105, 1.585, 18.641], [9.134, 4.309, 22.455], [1.597, 6.18, 19.092], [1.309, 2.456, 19.228], [7.724, 6.06, 22.938], [4.205, 11.343, 20.267], [9.137, 11.309, 22.454], [1.038, 6.061, 24.46], [-0.041, 5.903, 20.209], [9.134, 11.297, 20.34], [1.037, 2.559, 24.466], [6.294, 9.562, 24.464], [6.611, 11.309, 22.646], [5.137, 4.31, 24.036], [5.154, 9.589, 20.124], [5.288, 2.568, 20.427], [6.613, 7.812, 22.652], [5.145, 11.308, 24.037], [1.361, 11.311, 22.65], [3.887, 11.307, 22.456], [5.189, 6.21, 20.376], [9.137, 7.812, 22.452], [10.264, 3.578, 18.379], [2.48, 9.561, 22.939], [2.474, 2.561, 22.939], [2.765, 2.488, 20.772], [0.154, 11.236, 18.872], [1.364, 7.812, 22.644], [0.982, 6.625, 12.74], [10.388, 4.309, 24.039], [2.717, 7.91, 18.906], [7.729, 9.56, 22.94], [1.044, 9.559, 24.462], [5.688, 7.178, 17.725], [2.121, 0.768, 12.84], [6.403, 9.352, 14.991], [9.38, 7.496, 14.19], [4.366, 9.459, 16.807], [5.47, 10.61, 14.025], [8.032, 2.539, 20.891], [8.765, 2.741, 17.385], [8.189, 2.856, 12.684], [6.014, 8.692, 16.742], [0.198, 7.905, 18.652], [3.954, 4.74, 14.674], [2.582, 4.533, 15.845], [2.679, 11.267, 18.772], [7.004, 2.957, 16.892], [2.531, 5.806, 17.014], [7.498, 6.441, 14.434], [4.589, 1.227, 15.095], [1.79, 10.768, 16.172], [6.287, 2.687, 18.556], [6.951, 9.662, 17.721], [9.643, 9.392, 16.683], [2.606, 2.93, 16.605], [2.692, 6.117, 20.78], [9.308, 7.722, 17.185], [5.307, 4.351, 18.65], [0.039, 9.462, 20.675], [0.456, 6.867, 14.567], [1.381, 8.242, 14.895]]}, "run_times": ["melt and quench of 2 cells with the learned potential PET-MAD, 64 runs (172 atoms): 2,129 to 6,232 s each on 4 vCPUs (AMD EPYC, Intel Xeon).", "r²SCAN relaxation, 128 runs (172 atoms): 163 to 1,168 s each on 16 vCPUs (AMD EPYC, Intel Xeon).", "HSE06 single point, 4 runs (172 atoms): 788 to 1,011 s each on 16 vCPUs (AMD EPYC)."]}